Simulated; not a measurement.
{"property": "how strain changes a point defect's energies", "host": "bcc Nb", "formula": "Nb", "defect": "Ti on a site of Nb", "symbol": "Ti_Nb", "method": "Plane-wave PAW DFT, in a supercell of 128 sites with 6×6×6 k-points, Methfessel–Paxton smearing of 0.2 eV and the defect's own symmetry, at 0 K and without vibrations, dispersion or spin–orbit coupling. It started on that site and was rattled and relaxed, and no other site was searched. PBEsol relaxed the atoms to 0.005 eV/Å without strain, and to 0.01 at each strain of the series. r²SCAN and RPBE each moved the atoms again, without strain. Each method has its own lattice and elastic constants, and its cutoff's middle is 390 eV in PBEsol, 450 eV in r²SCAN and 390 eV in RPBE. Each relaxed cell was searched for lower electronic states of that symmetry. A strained one starts from the unstrained structure and magnetic order, so another form may come lower under strain. Dipoles come from the stress less the perfect supercell's, averaged over the defect's own symmetry.", "known_error": "On about 4×4×4 k-points the main method (PBEsol, or RPBE in Fe, Co and Ni) missed 63 measured volumes of solutes and vacancies in elemental metals by just over 25% of their mean size on average, with every clear sign right, which narrowly fails a mark that was set beforehand. It was worst in iron and for both vacancies that were checked, whose contractions came out about twice the measured ones. No compound was checked. The series' departures from straight lines depend on the k-mesh, and are unsure.", "definitions": "Strain and stress are positive in tension. The conventional cell's a lies along x and its b in the plane of x and y, and tensors are listed as xx, yy, zz, yz, xz and xy. The elastic dipole is minus the formation energy's slope in the strain, with the atoms' chemical potentials fixed. The relaxation volume is that energy's slope in the pressure, where 1 Å³ is 6.24 meV/GPa. It's the crystal's change of volume at a fixed number of sites. An atom's listed neighbours are only its nearest, and may leave out bonds that are over about a tenth longer. Under biaxial strain the crystal is a film on the named plane with a free face, and under uniaxial stress a bar along the named direction with free sides, both by linear elasticity.", "notes": ["PBEsol's C44 for niobium is about half the measured one.", "In PBEsol the program doubted the state or energy of the defect (unfinished search for lower states)."], "host_crystal": {"space_group": "Im-3m", "a_b_c_Å": {"PBEsol": [3.271, 3.271, 3.271], "r²SCAN": [3.303, 3.303, 3.303], "RPBE": [3.329, 3.329, 3.329]}, "volume_per_atom_Å3": {"PBEsol": 17.51, "r²SCAN": 18.02, "RPBE": 18.45}, "bulk_modulus_GPa": {"PBEsol": 182, "r²SCAN": 175, "RPBE": 163}, "elastic_constants_in_PBEsol_GPa": {"C11": 265, "C12": 141, "C44": 15}}, "structure_in_PBEsol": {"point_group_within_0.04_Å": "m-3m", "in_words": "One Ti has 8 Nb at 2.84 Å, and lies on a site of Nb, which in the perfect crystal has 8 neighbours at a mean 2.83 Å.", "nearest_atoms_Å": ["Ti 0.00 0.00 0.00", "Nb 1.64 1.64 -1.64", "Nb -1.64 -1.64 1.64", "Nb -1.64 -1.64 -1.64", "Nb -1.64 1.64 -1.64", "Nb 1.64 1.64 1.64", "Nb 1.64 -1.64 -1.64", "Nb 1.64 -1.64 1.64", "Nb -1.64 1.64 1.64"]}, "elastic_dipole_eV": {"PBEsol": [-1.2, -1.2, -1.2, 0.0, 0.0, 0.0], "r²SCAN": [-1.1, -1.1, -1.1, 0.0, 0.0, 0.0], "RPBE": [-0.9, -0.9, -0.9, 0.0, 0.0, 0.0]}, "relaxation_volume_Å3": {"PBEsol": -1.1, "r²SCAN": -1.0, "RPBE": -0.9}, "slopes_of_the_formation_energy": {"meV_per_%_of_biaxial_strain": {"(1 1 0)": {"PBEsol": 6, "r²SCAN": 5, "RPBE": 5}}, "meV_per_%_of_strain_under_uniaxial_stress": {"[1 0 0]": {"PBEsol": 4, "r²SCAN": 3, "RPBE": 3}}}, "agreement_of_the_methods": "Each of the defect's volumes and slopes has 3 methods. Of the 1 that aren't close to zero, they agree on every sign, and their range is a median 21% of the largest size.", "series_in_PBEsol": {"hydrostatic_pressure": {"volume_change_%": [-1.5, 0.0, 1.5], "pressure_GPa": [2.82, 0.0, -2.65], "defect": {"change_in_formation_energy_meV": [-20, 0, 17], "mean_distance_from_Ti_to_its_8_nearest_Nb_Å": [2.828, 2.842, 2.857]}}, "biaxial_strain_on_(1 1 0)": {"strain_%": [-2.0, -1.0, 0.0, 1.0, 2.0], "stress_GPa": [-2.98, -1.47, 0.0, 1.09, 1.8], "volume_change_per_unit_strain": 0.49, "defect": {"change_in_formation_energy_meV": [-9, -5, 0, 5, 19], "mean_distance_from_Ti_to_its_8_nearest_Nb_Å": [2.833, 2.837, 2.842, 2.848, 2.853]}}, "uniaxial_stress_along_[1 0 0]": {"strain_%": [-1.0, 0.0, 1.0], "stress_GPa": [-1.64, 0.0, 1.69], "volume_change_per_unit_strain": 0.3, "defect": {"change_in_formation_energy_meV": [-4, 0, 3], "mean_distance_from_Ti_to_its_8_nearest_Nb_Å": [2.839, 2.842, 2.846]}}}, "run_times": ["PBEsol relaxation, in the DFT code (128 atoms): 233 s on 32 vCPUs (AMD EPYC).", "PBEsol relaxation and search for lower states of the perfect supercell, in the DFT code (128 atoms): 96 s on 32 vCPUs (AMD EPYC).", "PBEsol relaxation and search for lower states, in the DFT code, in which at least one calculation stopped for want of memory, 2 runs (128 atoms): 337 to 2,127 s each on 32 vCPUs (AMD EPYC).", "PBEsol relaxations and searches for lower states under strain of the perfect supercell, in the DFT code, 3 runs (128 atoms): 195 to 1,196 s each on 32 vCPUs (AMD EPYC).", "PBEsol relaxations and searches for lower states under strain, in the DFT code, in which at least one calculation stopped for want of memory, 6 runs (128 atoms): 307 to 4,511 s each on 32 vCPUs (AMD EPYC, Intel Xeon).", "r²SCAN relaxation and search for lower states of the perfect supercell, in the DFT code (128 atoms): 121 s on 32 vCPUs (AMD EPYC).", "r²SCAN relaxation and search for lower states, in the DFT code (128 atoms): 809 s on 32 vCPUs (AMD EPYC 9755).", "RPBE relaxation and search for lower states of the perfect supercell, in the DFT code (128 atoms): 129 s on 32 vCPUs (AMD EPYC).", "RPBE relaxation and search for lower states, in the DFT code (128 atoms): 494 s on 32 vCPUs (AMD EPYC 9755)."]}